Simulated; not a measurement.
{"formula": "C4H12CaO10", "space_group": "P-1", "property": "surface energy and band edges", "of": {"face": "(0 1 0)", "termination": "H, with H at 0.21 Å and H at 0.51 Å beneath it as cut"}, "method": {"name": "r²SCAN+rVV10 on a slab, with HSE06 for the band edges that are marked so", "program": "dft", "known_error": "In our tests on ten faces, ionisation energies were on average 0.4 eV off in HSE06 and 0.8 in r²SCAN, and up to 1.1 and 1.7 too low (MgO), and seven faces' affinities 0.3 and 0.4 eV off on average, and up to 0.9 and 1.2; the surface energy is untested."}, "notes": ["Layers, chains or molecules can stay where the learned potential left them, with forces under the limit, so the outer atoms' moves are unsure.", "The cut isn't flat, but goes round some atoms.", "The cut breaks only hydrogen bonds, 10.0 H···O (1.69 to 1.91 Å) per nm², for the two new faces together.", "The slab is bare and stoichiometric. A learned potential (PET-OMat) chose its cut and starting positions, from which r²SCAN+rVV10 relaxed it, with its middle held. A reconstruction may have been missed.", "The remaining notes are on the crystal's structure and ground state.", "The gap in r²SCAN+rVV10 is typically 20 to 30% too narrow, by our tests."], "values": {"surface_energy_J_per_m2": 0.28, "ionisation_energy_eV": 5.7, "electron_affinity_eV": 0.86, "ionisation_energy_hse06_eV": 6.48, "electron_affinity_hse06_eV": 0.34, "gap_at_face_eV": 4.84, "tensile_surface_stress_averaged_over_directions_N_per_m": 0.2, "outer_atoms_move_out_from_slab_middle_A": {"H": -0.07}}, "structure": {"cell": {"a": 6.097, "b": 8.205, "c": 10.229, "alpha": 94.67, "beta": 105.09, "gamma": 108.43}, "sites": [["Ca", "2i", 0.1491, 0.3026, 0.2263], ["H", "2i", 0.0217, 0.2542, 0.7937], ["H", "2i", 0.1827, 0.5112, 0.9313], ["H", "2i", 0.1804, 0.9419, 0.045], ["H", "2i", 0.2122, 0.8629, 0.6338], ["H", "2i", 0.2542, 0.7834, 0.0328], ["H", "2i", 0.2306, 0.0195, 0.4097], ["H", "2i", 0.2825, 1.008, 0.7668], ["H", "2i", 0.2636, 0.2613, 0.6283], ["H", "2i", 0.3315, 0.5265, 0.5684], ["H", "2i", 0.3881, 0.1937, 0.0352], ["H", "2i", 0.4726, 0.1715, 0.4435], ["H", "2i", 0.5122, 0.1589, 0.178], ["C", "2i", 0.0778, 0.369, 0.746], ["C", "2i", 0.1222, 0.6522, 0.3856], ["C", "2i", 0.3108, 0.3745, 0.7087], ["C", "2i", 0.488, 0.3566, 0.837], ["O", "2i", 0.1113, 0.8168, 0.004], ["O", "2i", 0.1185, 0.5232, 0.8348], ["O", "2i", 0.1834, 0.5222, 0.4091], ["O", "2i", 0.2168, 0.8818, 0.7303], ["O", "2i", 0.2129, 0.7997, 0.4636], ["O", "2i", 0.2978, 0.1417, 0.4013], ["O", "2i", 0.3272, 0.5137, 0.1003], ["O", "2i", 0.3541, 0.152, 0.1175], ["O", "2i", 0.416, 0.5319, 0.6668], ["O", "2i", 0.4336, 0.2099, 0.8752]], "relaxed_in": "r²SCAN+rVV10", "starting_structure": "a measured one from the Crystallography Open Database", "slab": {"atoms": 162, "thickness_A": 23.0, "surface_cell": {"a": 6.1, "b": 10.23, "gamma": 74.9}}}, "ground_state": {"method": "r²SCAN+rVV10", "program": "dft", "energy_above_hull_meV_per_atom": 71, "magnetic_order": "none"}, "notes_on_the_results": {"notes": ["The remaining notes are on the crystal's structure and ground state.", "Its volume ends 5% smaller than in the measured structure from which it began. The calculation leaves out thermal and zero-point expansion."]}, "run_times": {"this_property": ["The learned potential PET-OMat, first guess at the structure, which DFT may not use (54 atoms): 24 s on 4 vCPUs (AMD EPYC).", "The learned potential PET-OMat, screening and relaxations of candidate slabs, 4 runs: from 3.5 min (at most 128 atoms, 1 face) to 16 min (at most 200 atoms, 5 faces) on 16 vCPUs (Intel Xeon), summing to 37 min.", "r²SCAN+rVV10 relaxation in a fixed cell, 7 runs (cell with vacuum): from 28 s (108 atoms, 6 k-points, 8 steps) to 2.2 min (162 atoms, 4 k-points, 8 steps) on 16 vCPUs, summing to 5.8 min.", "r²SCAN+rVV10 single point, 13 runs: from 8 s (54 atoms, 32 k-points) to 64 s (162 atoms, 8 k-points, cell with vacuum) on 16 vCPUs, summing to 5.8 min.", "r²SCAN+rVV10 single point with band energies, 5 runs: from 8 s (54 atoms, 18 k-points, bands at 1 k-point) to 68 s (162 atoms, 8 k-points, bands at 17 k-points, cell with vacuum) on 16 vCPUs, summing to 3.4 min.", "HSE06 single point with band energies (54 atoms, 12 k-points, bands at 2 k-points): 15 s on 16 vCPUs (AMD EPYC).", "HSE06 single point, 3 runs (108 atoms, 4 k-points, cell with vacuum): 41 to 92 s each on 16 vCPUs, summing to 3.3 min.", "Together these used 15 vCPU-hours.", "These runs were for 4 cuts of its faces together."]}}